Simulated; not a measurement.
{"formula": "ScZrZnAl", "space_group": "P4mm", "property": "plasma frequency and Fermi velocity", "method": {"name": "r²SCAN", "program": "The DFT code and BoltzTraP2 26.3.1", "known_error": "In our tests on 28 metals, its plasma frequencies missed the measured ones by 13% in the median and were mostly too high, most of all in the magnets Fe and FeSn, at 1.7 and 2.6 times the measured."}, "notes": ["BoltzTraP2 interpolated the bands from 1575 irreducible k-points. The sums over the Fermi surface are at 300 K, without spin–orbit coupling. The plasma frequency is Drude's, unscreened. All electrons are taken to have one mean free path λ, which isn't calculated. Correlations that make electrons heavier are left out.", "These are the figures of the magnetic order that is given, and can change much with that order."], "caution": "The crystal's structure or ground state is in some doubt; see the notes after the results.", "structure": {"cell": {"a": 3.3, "c": 6.882}, "sites": [["Sc", "1a", 0, 0, 0], ["Zr", "1a", 0, 0, 0.4831], ["Zn", "1b", 0.5, 0.5, 0.233], ["Al", "1b", 0.5, 0.5, 0.7428]], "relaxed_in": "r²SCAN", "starting_structure": "a calculated one from the Alexandria database"}, "values": {"plasma_frequency_eV": 2.19, "rms_fermi_velocity_1e5_m_per_s": 3.43, "resistivity_times_mean_free_path_1e-16_ohm_m2": 38.7, "lowest_plasma_frequency_eV": 1.75, "highest_plasma_frequency_eV": 2.38, "resistivity_times_mean_free_path_along_best_axis_1e-16_ohm_m2": 33.6, "resistivity_times_mean_free_path_along_worst_axis_1e-16_ohm_m2": 55.5, "spin_polarisation_of_current_percent": -14}, "ground_state": {"method": "r²SCAN", "program": "dft", "energy_above_hull_meV_per_atom": 52, "magnetic_order": "ferromagnetic", "kind_of_order_is_decided_in_this_method": false}, "notes_on_the_results": {"notes": ["The plasma frequency is 2.38 eV in the ab plane and 1.75 along c, with a root mean square of 2.19.", "The resistivity times λ is 33.6 × 10⁻¹⁶ Ω m² in the ab plane and 55.5 along c, with a harmonic mean of 38.7.", "The mean plasma frequency is 1.44 eV for the majority spin and 1.65 eV for the minority spin, which add in squares. In these sums the two spins have 0.15 and 0.14 states per eV and atom, with root-mean-square velocities of 3.11 and 3.76 × 10⁵ m/s. With one relaxation time, the current's spin polarisation is 14%, in favour of the minority spin.", "The remaining notes are on the crystal's structure and ground state.", "The magnetic order is undecided, since the lowest states are too close to rank with confidence. DFT often gives a metal weak moments that the real one lacks, so this one's may not be real."]}, "run_times": {"this_property": ["r²SCAN single point with band energies, 7 runs (4 atoms, 2,744 k-points, spin-polarised): from 10 s (bands at 105 k-points) to 30 s (bands at 1,575 k-points) on 16 vCPUs (AMD EPYC), summing to 2.1 min.", "BoltzTraP2, band interpolation and Boltzmann transport, 4 runs (4 atoms, 6 bands): from 3 s (105 irreducible k-points) to 16 s (1,575 irreducible k-points) on 4 vCPUs (Intel Xeon), summing to 28 s.", "Together these used 36 vCPU-minutes."]}}